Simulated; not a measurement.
{"formula": "K4CuNi3F12", "space_group": "I4/mmm", "property": "orbital make-up of the electronic states", "method": {"name": "r²SCAN+U (U = 3 eV on Cu and 2.4 eV on Ni), with Löwdin's projections of the states", "program": "our DFT code", "known_error": "In our tests on eleven compounds of Cr to Ni, VASP's U, which acts on other orbitals than our DFT code's, gave the d states 1 to 9 points more of the valence edge, in one made the lowest empty state another band's, and moved the d states' centre up by up to 0.4 eV and the anion's p down by up to 0.6 in the five where those were compared, while another choice of orbitals often changes a share by 10 to 60% of itself."}, "notes": ["Our DFT code projects the states on free atoms' orbitals, made orthogonal by Löwdin's method, and our own script averages over energy, so counts and shares are approximate.", "A shell's centre is the mean energy of the middle 80% of its filled states, over all its element's atoms, and its marks are the means around their 10% and 90% points. Its count includes its share of the bonds, so a formally empty shell has one too.", "What a shell has below the lowest energy that is counted, as in the 2s bands of N, O and F, is left out, so its count can be short.", "Energies are from the valence-band top, and states are counted down to −12 eV, or −17 for K 3p. A shell may have gaps between its marks, so its centre is a mean and needn't be a level. Weight in a distant band can pull a mark far out, and the centre too.", "The U lowers the filled states of the shell that it acts on and raises the empty ones, so these figures depend on its size.", "The shares of the highest filled and the lowest empty state are means over any states that are degenerate with them. Those within 0.3 eV can differ, since a flatter band nearby can outweigh that state.", "The rest of the states lies in shells that aren't named, such as most elements' outer s, or in no orbital, as between the atoms. Most metals' empty p shells aren't projected on, so their neighbours' counts and shares take in part of that weight.", "The remaining notes are on the crystal's structure and ground state.", "In our tests on five chlorides and bromides, the gap in r²SCAN with a U was up to 1.5 eV too narrow. We have tested no fluoride, whose gap may be several eV too narrow.", "r²SCAN+U can choose the wrong magnetic order, or give one to a crystal that really has none.", "Where Cu is beyond divalent, the gap and the moments can be false: r²SCAN with a U gave both to LaCuO₃, whose films are paramagnetic metals (Wang et al., arXiv:2504.07369, 2025).", "With a U, an order of the d orbitals can distort a crystal far more than it really does."], "caution": "The crystal's structure or ground state is in some doubt; see the notes after the results.", "structure": {"cell": {"a": 7.957, "c": 8.173}, "sites": [["K", "8f", 0.25, 0.25, 0.25], ["Cu", "2a", 0, 0, 0], ["Ni", "2b", 0, 0, 0.5], ["Ni", "4c", 0, 0.5, 0], ["F", "4d", 0, 0.5, 0.25], ["F", "4e", 0, 0, 0.2604], ["F", "8i", 0.2459, 0, 0], ["F", "8j", 0.2472, 0.5, 0]], "relaxed_in": "r²SCAN+U (U = 3 eV on Cu and 2.4 eV on Ni)", "starting_structure": "a calculated one from the Alexandria database"}, "values": {"filled_shells": {"K 3p": {"electrons_per_atom": 6.0, "centre_eV": -11.26, "lower_mark_eV": -11.4, "upper_mark_eV": -11.2}, "Cu 3d": {"electrons_per_atom": 9.1, "centre_eV": -3.46, "lower_mark_eV": -5.7, "upper_mark_eV": -1.4}, "Ni 3d": {"electrons_per_atom": 8.1, "centre_eV": -2.34, "lower_mark_eV": -5.3, "upper_mark_eV": -0.9}, "F 2p": {"electrons_per_atom": 5.8, "centre_eV": -3.4, "lower_mark_eV": -5.4, "upper_mark_eV": -1.7}}, "shares_within_0.3_eV_of_the_valence_band_top_percent": {"F 2p": 45, "Cu 3d": 35, "Ni 3d": 18, "the rest": 3}, "shares_within_0.3_eV_of_the_conduction_band_bottom_percent": {"Cu 3d": 79, "F 2p": 17, "Ni 3d": 1, "the rest": 3}, "shares_of_the_highest_filled_state_percent": {"F 2p": 44, "Cu 3d": 33, "Ni 3d": 20, "the rest": 3}, "shares_of_the_lowest_empty_state_percent": {"Cu 3d": 82, "F 2p": 16, "the rest": 3}}, "ground_state": {"method": "r²SCAN+U", "program": "our DFT code", "energy_above_hull_meV_per_atom": 8, "magnetic_order": "antiferromagnetic"}, "notes_on_the_results": {"notes": ["The highest energy at which K 3p holds most of the states is −11.11 eV, and the next band begins 4.20 eV above that.", "The remaining notes are on the crystal's structure and ground state.", "The crystal's relaxation began in space group Im-3m with 20 atoms in the primitive cell, and didn't keep that symmetry.", "The electrons with a U may settle in several states, and this is the lowest that a search found in this cell."]}, "run_times": {"this_property": ["Our DFT code, r²SCAN+U single point with density of states (40 atoms, 48 k-points, 7×7×7 k-mesh for the density of states, spin-polarised): 35 s on 16 vCPUs (AMD EPYC)."]}}